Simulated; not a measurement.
{"formula": "C7H11N3O", "space_group": "P2_1/m", "property": "orbital make-up of the electronic states", "method": {"name": "r²SCAN+rVV10, with Löwdin's projections of the states", "program": "our DFT code", "known_error": "In our tests on 61 crystals, our DFT code and VASP agreed within 0.05 eV on a centre and 1 point on a share nine times in ten, but another choice of orbitals often changes a share by 10 to 60% of itself, and typically moves a centre by 0.1 eV, or by 0.3 for an early metal's d and 0.7 for a metal's p."}, "notes": ["Our DFT code projects the states on free atoms' orbitals, made orthogonal by Löwdin's method, and our own script averages over energy, so counts and shares are approximate.", "A shell's centre is the mean energy of the middle 80% of its filled states, over all its element's atoms, and its marks are the means around their 10% and 90% points. Its count includes its share of the bonds, so a formally empty shell has one too.", "Energies are from the valence-band top, and states are counted down to −12 eV. A shell may have gaps between its marks, so its centre is a mean and needn't be a level. Weight in a distant band can pull a mark far out, and the centre too.", "The shares of the highest filled and the lowest empty state are means over any states that are degenerate with them. Those within 0.3 eV can differ, since a flatter band nearby can outweigh that state.", "The rest of the states lies in shells that aren't named, such as most elements' outer s, or in no orbital, as between the atoms.", "The remaining notes are on the crystal's structure and ground state.", "In a crystal of molecules, the gap in r²SCAN+rVV10 was typically 35 to 45% narrower than by G₀W₀ in our tests."], "caution": "Some of these results are doubtful; see the notes after them.", "values": {"filled_shells": {"C 2p": {"electrons_per_atom": 2.8, "centre_eV": -5.17, "lower_mark_eV": -9.0, "upper_mark_eV": -1.7}, "H 1s": {"electrons_per_atom": 0.7, "centre_eV": -5.85, "lower_mark_eV": -10.3, "upper_mark_eV": -3.3}, "O 2p": {"electrons_per_atom": 4.7, "centre_eV": -3.48, "lower_mark_eV": -6.6, "upper_mark_eV": -0.1}, "N 2p": {"electrons_per_atom": 3.3, "centre_eV": -4.19, "lower_mark_eV": -9.8, "upper_mark_eV": -0.1}}, "shares_within_0.3_eV_of_the_valence_band_top_percent": {"N 2p": 53, "O 2p": 36, "C 2p": 9, "the rest": 2}, "shares_within_0.3_eV_of_the_conduction_band_bottom_percent": {"C 2p": 53, "N 2p": 31, "H 1s": 8, "the rest": 8}, "shares_of_the_highest_filled_state_percent": {"N 2p": 55, "O 2p": 36, "C 2p": 8, "the rest": 1}, "shares_of_the_lowest_empty_state_percent": {"C 2p": 52, "N 2p": 30, "H 1s": 10, "the rest": 8}}, "structure": {"cell": {"a": 7.537, "b": 6.16, "c": 8.507, "beta": 106.72}, "sites": [["C", "2e", 0.0014, 0.25, 0.1328], ["C", "2e", 0.1865, 0.25, 0.5744], ["C", "2e", 0.28, 0.25, 0.0257], ["C", "2e", 0.276, 0.25, 0.3175], ["C", "2e", 0.4885, 0.25, 0.092], ["C", "2e", 0.6941, 0.25, 0.6499], ["C", "2e", 0.9743, 0.25, 0.2846], ["H", "2e", 0.0547, 0.25, 0.603], ["H", "2e", 0.4248, 0.25, 0.3765], ["H", "2e", 0.548, 0.25, -0.0106], ["H", "2e", 0.8516, 0.25, 0.3263], ["H", "2e", 0.9048, 0.25, 0.0108], ["H", "4f", 0.2306, 0.1064, 0.9505], ["H", "4f", 0.2656, 0.1041, 0.6219], ["H", "4f", 0.4636, 0.6063, 0.8327], ["O", "2e", 0.6912, 0.25, 0.792], ["N", "2e", 0.1469, 0.25, 0.3966], ["N", "2e", 0.1901, 0.25, 0.157], ["N", "2e", 0.6964, 0.25, 0.5106]], "relaxed_in": "r²SCAN+rVV10", "starting_structure": "a measured one from the Crystallography Open Database"}, "ground_state": {"method": "r²SCAN+rVV10", "program": "our DFT code", "energy_above_hull_meV_per_atom": 182, "magnetic_order": "none"}, "notes_on_the_results": {"notes": ["What a shell has below the lowest energy that is counted, as in the 2s bands of N, O and F, is left out, so its count can be short. That limit may run through a band here, so the marks and centres of H 1s may depend on it.", "The remaining notes are on the crystal's structure and ground state.", "Its volume ends 5% smaller than in the measured structure from which it began. The calculation leaves out thermal and zero-point expansion."]}, "run_times": {"this_property": ["Our DFT code, r²SCAN+rVV10 single point with density of states (44 atoms, 48 k-points, 504-point k-mesh for the density of states): 37 s on 16 vCPUs (AMD EPYC)."]}}